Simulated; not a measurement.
{"reaction": "ZnCl(OEt) → ZnHCl + MeCHO", "what": "β-Hydride elimination from OEt in chloro(ethoxo)zinc, in the gas", "ligands": {"OEt": "ethoxo"}, "about": "Each species is calculated as one uncharged molecule in vacuum, in its lowest form found, whatever its form in a real solid, liquid or vapour. Molecules are chosen to fill series, and some have never been made.", "series": ["β-Hydride elimination from X in ZnClX, in the gas", "β-Hydride elimination from OEt in Zn(OEt)Z, in the gas"], "method": {"program": "The DFT code, in Gaussian basis sets, with all electrons and scalar relativity (X2C).", "structures": "Shapes, conformers and spins were searched with the learned potential OrbMol-v2. The lowest few of each spin were then relaxed in PBE0-D3(BJ), which also gave the harmonic vibrations. That used x2c-TZVPPall on C and H, and the energies' basis on other atoms.", "energies": "Single points on those structures, each with a search for lower electronic states, in x2c-TZVPPall (quadruple zeta from K on) with added diffuse functions, and with no counterpoise correction. Open shells are unrestricted, and so is a singlet where that lowers it. Each species has the spin that is lowest in ωB97M-V, which is the main method. ωB97M(2) is a double hybrid.", "CCSD(T)": "On restricted Hartree–Fock orbitals, in x2c-TZVPPall, plus MP2's change on going to x2c-QZVPPall with added diffuse functions. Hf to Hg instead have cc-pwCVTZ-PP and cc-pwCVQZ-PP, with core potentials. The valence is correlated, with any shells just under it, and the rest is frozen. It isn't extrapolated to a complete basis.", "thermal_terms": "An ideal gas at 1 bar, of rigid rotors with PBE0-D3(BJ)'s unscaled harmonic vibrations. The entropy of modes under about 100 cm⁻¹ is damped by Grimme's formula. Only one conformer counts, so entropies and free energies of floppy molecules are rough. All the methods share these terms, and the spin–orbit shift.", "charges_and_bond_orders": "Intrinsic charges and spin populations come from the DFT code's own form of intrinsic atomic orbitals, and bond orders are Wiberg–Mayer indices in similar orbitals.", "spin_orbit_coupling": "Only degenerate radicals' first-order lowering is counted, from their PBE0 orbitals, or for a free atom from the DFT code's built-in PBE atom."}, "check_against_measurements": "This kind of step is unchecked, as the check had no such case. On 16 measured enthalpies of reductive elimination (of H2, CH4, SiH4 or a halogen, mostly from groups 13 and 14), ωB97M-V is off by a mean of 11 kJ/mol (3.7%), and passes the marks that were set beforehand.", "check_of_the_search": "Of 139 random reactions that were searched again, with 2.5 times the effort and other random starts, 0 of 263 species and 2 of 32 saddles came out over 4 kJ/mol lower. The largest fall in a barrier was 41 kJ/mol (13%). The reaction enthalpies moved by a mean of 0.1 kJ/mol (0.04%). That leaves out 1 whose repeat hadn't ended.", "products_less_reactants": {"enthalpy_at_298_K_kJ_per_mol": {"ωB97M-V": 75.1, "PBE0-D3(BJ)": 84.9, "r²SCAN-D4": 82.5, "ωB97M(2)": 81.5, "CCSD(T)": 89.1}, "agreement": "The 5 values agree on its sign. They span 14 kJ/mol, or 19% of ωB97M-V's.", "its_parts_kJ_per_mol": {"ωB97M-V electronic energy": 93.3, "spin–orbit shift": 0.0, "PBE0-D3(BJ) zero-point energy": -20.4, "heating to 298 K": 2.2}, "PBE0-D3(BJ)_entropy_at_298_K_J_per_mol_K": 144, "ωB97M-V_Gibbs_energy_at_1_bar_kJ_per_mol": {"298 K": 32, "500 K": 1, "700 K": -30}, "D3(BJ)_dispersion's_part_of_PBE0's_value_kJ_per_mol": 6.9}, "barrier": {"path": "One step, in the reactant's spin, in which a hydrogen moves from the ligand's β carbon to the centre, through a four-membered ring. No other mechanism was searched, and one may be faster.", "search": "It's the lowest found in 16 tries with the learned potential OrbMol-v2, refined in PBE0-D3(BJ). It was followed downhill to both sides in PBE0-D3(BJ) too.", "check_against_measurements": "This reaction counts as unchecked, as the check had too few cases like it. A check on 9 measured activation energies (of β-hydride elimination from alkyls of B, Al and Ga, and of the decay of SiH4, Si2H6 and GeH4) missed its marks, as only 5 gave a saddle in PBE0. With ωB97M-V added for such saddles, 9 of the same cases give one, and ωB97M-V is off by a mean of 10 kJ/mol (6.3%), and most on Si2H6, whose saddle lies under its products. Its changes between like molecules are 83% off, and too few are clear for a verdict.", "from_the_separate_reactants_to_the_saddle_without_tunnelling": {"enthalpy_at_298_K_kJ_per_mol": {"ωB97M-V": 140.7, "PBE0-D3(BJ)": 138.1, "r²SCAN-D4": 129.9, "ωB97M(2)": 144.7, "CCSD(T)": 140.0}, "agreement": "The 5 values agree on its sign. They span 15 kJ/mol, or 11% of ωB97M-V's.", "its_parts_kJ_per_mol": {"ωB97M-V electronic energy": 157.7, "spin–orbit shift": 0.0, "PBE0-D3(BJ) zero-point energy": -16.2, "heating to 298 K": -0.8}, "PBE0-D3(BJ)_entropy_at_298_K_J_per_mol_K": -9, "ωB97M-V_Gibbs_energy_at_1_bar_kJ_per_mol": {"298 K": 143, "500 K": 144, "700 K": 145}, "D3(BJ)_dispersion's_part_of_PBE0's_value_kJ_per_mol": -0.3}, "saddle_in_PBE0-D3(BJ)": {"imaginary_wavenumber_cm⁻¹": 609, "breaking": [{"bond": "C–H", "length_Å": 1.659, "order": 0.41}, {"bond": "Zn–O", "length_Å": 1.991, "order": 0.12}], "forming": [{"bond": "Zn–H", "length_Å": 1.641, "order": 0.23}], "moving_hydrogen's_intrinsic_charge_e": -0.36, "centre's_intrinsic_charge_e": 1.42, "atoms_Å": "Zn 0.000 0.000 0.000; Cl -0.842 -1.326 1.377; C 0.864 1.144 -2.955; C 0.365 1.525 -1.598; O -0.851 1.284 -1.261; H 1.951 1.184 -3.012; H 0.503 0.160 -3.251; H 0.450 1.881 -3.652; H 1.373 0.553 -0.709; H 0.859 2.408 -1.168"}}, "rates": {"method": "Transition-state theory for this one path, with no tunnelling or recrossing. It's capped where the step or its reverse would outrun the collisions of hard spheres 5 Å across. It's the forward rate alone, in the high-pressure limit, so a small molecule at a reactor's pressure can be far slower, and a surface far faster. The rates aren't checked against measurements, and an error of 10 kJ/mol changes one 8-fold at 300 °C. The methods share their entropies, whose error can be tenfold too, and isn't in the spread.", "200 °C": {"log10_of_the_rate_per_s": {"ωB97M-V": -2.9, "PBE0-D3(BJ)": -2.7, "r²SCAN-D4": -1.7, "ωB97M(2)": -3.4, "CCSD(T)": -2.9}, "spread_across_methods_in_powers_of_ten": 1.6, "in_ωB97M-V": {"set_by": "the saddle", "ΔH_kJ_per_mol": 141, "log10_of_the_prefactor_of_exp(−ΔH/RT)_per_s": 12.6}}, "300 °C": {"log10_of_the_rate_per_s": {"ωB97M-V": -0.1, "PBE0-D3(BJ)": 0.1, "r²SCAN-D4": 0.9, "ωB97M(2)": -0.5, "CCSD(T)": 0.0}, "spread_across_methods_in_powers_of_ten": 1.4, "in_ωB97M-V": {"set_by": "the saddle", "ΔH_kJ_per_mol": 141, "log10_of_the_prefactor_of_exp(−ΔH/RT)_per_s": 12.7}}, "400 °C": {"log10_of_the_rate_per_s": {"ωB97M-V": 1.9, "PBE0-D3(BJ)": 2.1, "r²SCAN-D4": 2.7, "ωB97M(2)": 1.6, "CCSD(T)": 1.9}, "spread_across_methods_in_powers_of_ten": 1.2, "in_ωB97M-V": {"set_by": "the saddle", "ΔH_kJ_per_mol": 141, "log10_of_the_prefactor_of_exp(−ΔH/RT)_per_s": 12.8}}}, "species": [{"species": "ZnCl(OEt)", "name": "chloro(ethoxo)zinc", "formula": "C2H5ClOZn", "spin": "singlet", "starts_relaxed": {"by the learned potential": 32, "by DFT, until clearly higher": 2}, "in_PBE0-D3(BJ)": {"bonds_to_the_centre": [{"ligand": "Cl", "count": 1, "distances_Å": {"Zn–Cl": 2.067}, "bond_order": 0.52, "relaxed_force_constant_N_per_m": 267, "ligand's_intrinsic_charge_e": -0.67}, {"ligand": "OEt", "count": 1, "distances_Å": {"Zn–O": 1.756}, "bond_order": 0.47, "relaxed_force_constant_N_per_m": 358, "ligand's_intrinsic_charge_e": -0.7}], "angles_degrees": {"Cl–Zn–O": [175]}, "centre's_charge_e": {"intrinsic": 1.38, "Bader": 1.16}, "dipole_moment_D": 1.94, "highest_filled_level_eV": -7.68, "orbital_gap_eV": 6.54, "zero_point_energy_kJ_per_mol": 186.4, "entropy_at_298_K_J_per_mol_K": 363, "strongest_harmonic_infrared_bands_[cm⁻¹,km/mol]": [[646, 58], [1161, 183], [3000, 82], [3038, 29], [3092, 43]], "atoms_Å": "Zn 0.000 0.000 0.000; Cl -0.786 0.848 1.714; C 2.882 -0.549 -0.859; C 1.851 -0.722 -1.954; O 0.530 -0.781 -1.481; H 3.897 -0.537 -1.264; H 2.816 -1.363 -0.133; H 2.734 0.402 -0.332; H 2.046 -1.657 -2.493; H 1.950 0.093 -2.683"}}, {"species": "ZnHCl", "name": "chlorohydridozinc", "formula": "HClZn", "spin": "singlet", "starts_relaxed": {"by the learned potential": 8, "by DFT, until clearly higher": 3}, "in_PBE0-D3(BJ)": {"bonds_to_the_centre": [{"ligand": "H", "count": 1, "distances_Å": {"Zn–H": 1.502}, "bond_order": 0.66, "relaxed_force_constant_N_per_m": 242, "ligand's_intrinsic_charge_e": -0.43}, {"ligand": "Cl", "count": 1, "distances_Å": {"Zn–Cl": 2.084}, "bond_order": 0.4, "relaxed_force_constant_N_per_m": 253, "ligand's_intrinsic_charge_e": -0.72}], "angles_degrees": {"Cl–Zn–H": [180]}, "centre's_charge_e": {"intrinsic": 1.16, "Bader": 0.89}, "dipole_moment_D": 1.76, "highest_filled_level_eV": -8.93, "orbital_gap_eV": 8.27, "zero_point_energy_kJ_per_mol": 20.2, "entropy_at_298_K_J_per_mol_K": 244, "strongest_harmonic_infrared_bands_[cm⁻¹,km/mol]": [[431, 35], [457, 128], [2034, 70]], "atoms_Å": "Zn 0.000 0.000 0.000; H 1.409 -0.118 0.508; Cl -1.954 0.163 -0.706"}}, {"species": "MeCHO", "name": "acetaldehyde", "formula": "C2H4O", "smiles": "CC=O", "spin": "singlet"}], "run_times": ["search over shapes, conformers and spins, with the learned potential OrbMol-v2, 3 runs (3 to 10 atoms): 12 to 42 s each on 4 vCPUs (AMD EPYC).", "PBE0-D3(BJ) relaxations and vibrations, in the DFT code, 3 runs (3 to 10 atoms): 23 to 176 s each on 4 vCPUs (AMD EPYC).", "single points in four functionals, with PBE0's charges and bond orders, in the DFT code, 4 runs (3 to 10 atoms): 18 to 102 s each on 4 vCPUs (AMD EPYC).", "CCSD(T) in a triple-zeta basis, and MP2 in a quadruple-zeta one, in the DFT code, 2 runs (10 atoms): 57 to 66 s each on 16 vCPUs (AMD EPYC).", "CCSD(T) in a triple-zeta basis, and MP2 in a quadruple-zeta one, in the DFT code, 2 runs (3 to 7 atoms): 8 to 10 s each on 4 vCPUs (AMD EPYC).", "search for the saddle point, with the learned potential OrbMol-v2 (10 atoms): 88 s on 4 vCPUs (AMD EPYC).", "PBE0-D3(BJ) saddle search and vibrations, in the DFT code (10 atoms): 368 s on 4 vCPUs (AMD EPYC)."]}